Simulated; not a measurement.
{"formula": "U3Fe4Ge4", "space_group": "Immm", "property": "surface energy and work function", "of": {"face": "(0 0 1)", "terminations": ["UGe2, with U at 1.90 Å beneath it as cut", "U, with 2 Fe at 0.49 Å beneath it as cut"]}, "method": {"name": "r²SCAN on a slab", "program": "dft", "known_error": "In our r²SCAN tests on four faces of Fe and Ni, work functions were 0.25 to 1.0 eV too low, and Fe's mean surface energy matched measurement; other magnets' are untested."}, "notes": ["The slab was started in the crystal's magnetic order, and no other was tried at the face.", "Its f electrons can settle in other orbitals than the crystal's, which isn't checked directly. In our tests that moved a metal's surface energy by about 0.1 J/m², and made an oxide's far too high.", "The surface stress is rough: in our test on one face of a metal, it went from 0.8 to 1.9 N/m with the mesh and the thickness.", "The moments are sizes, for each element's outermost atoms, however deep those lie. Each is within a sphere whose radius is about 0.4 of its atom's shortest bond, so a change in that bond at the face changes the value by that alone.", "The cut breaks 18.0 U–Ge (3.00 to 3.12 Å), 10.8 U–U (3.77 to 3.79 Å) and 7.2 Fe–Ge (2.51 Å) bonds per nm², for the two new faces together.", "The slab's two sides differ, so its energy and stress are their means, and any pair of numbers is in the order of the terminations.", "The slab is bare and stoichiometric. A learned potential (PET-OMat) chose its cut and starting positions, from which r²SCAN relaxed it, with its middle held. A reconstruction may have been missed, and no other thickness was tried.", "The values leave out spin–orbit coupling.", "The remaining notes are on the crystal's structure and ground state.", "r²SCAN puts the magnetic metals Cr, Fe and Co too low in energy beside many of their compounds, so one that has been made can seem unstable, most of all where that element is among its competing phases.", "A partly filled 5f shell has several states in r²SCAN, and a calculation can end in one that is up to 0.1 eV per atom above the lowest, with another gap and another ranking of the magnetic orders. In our tests, r²SCAN's volumes for metals with moments on uranium ran from 4% too small to 7% too large.", "DFT can miss strong correlation in the 5f bands of uranium, so the real states at the Fermi level may be quite different.", "r²SCAN can give a metal moments that are too large, or that the real one lacks, and can choose the wrong order."], "caution": "Some of these results are doubtful; see the notes after them.", "structure": {"cell": {"a": 4.266, "b": 6.52, "c": 13.974}, "sites": [["U", "2a", 0, 0, 0], ["U", "4j", 0.5, 0, 0.3643], ["Fe", "8l", 0, 0.3129, 0.3294], ["Ge", "4h", 0, 0.192, 0.5], ["Ge", "4i", 0, 0, 0.2146]], "relaxed_in": "r²SCAN", "starting_structure": "a calculated one from the Materials Project", "slab": {"atoms": 22, "thickness_A": 14.0, "surface_cell": {"a": 4.27, "b": 6.52, "gamma": 90.0}}}, "values": {"mean_surface_energy_J_per_m2": 1.41, "work_function_eV": [4.17, 2.84], "mean_tensile_surface_stress_averaged_over_directions_N_per_m": 1.2, "outer_atoms_move_out_from_slab_middle_A": [{"Ge": 0.03, "U": -0.17}, {"U": -0.13}], "moment_within_spheres_of_topmost_atoms_μB": [{"U": 2.37, "Fe": 2.63}, {"U": 2.62, "Fe": 2.17}], "their_moment_within_spheres_in_the_crystal_μB": [{"U": 2.27, "Fe": 2.69}, {"U": 2.28, "Fe": 2.69}]}, "ground_state": {"method": "r²SCAN", "program": "dft", "energy_above_hull_meV_per_atom": 8, "magnetic_order": "ferrimagnetic"}, "notes_on_the_results": {"notes": ["Those differ slightly, which adds to the error of any difference between the runs, and can by itself fail a check.", "Another cut of this face, which the learned potential puts about as low or lower, wasn't calculated to the end or failed a check.", "The remaining notes are on the crystal's structure and ground state.", "The ground state's moments on uranium are the spins alone, without the orbital moments that spin–orbit coupling brings. The real moments on uranium, and their order, may be quite different, and in many such metals they vanish."]}, "run_times": {"this_property": ["The learned potential PET-OMat, first guess at the structure, which DFT may not use (11 atoms): 8 s on 4 vCPUs (Intel Xeon).", "The learned potential PET-OMat, screening and relaxations of candidate slabs, 3 runs (at most 96 atoms): from 98 s (1 face) to 7.0 min (13 faces) on 16 vCPUs (Intel Xeon), summing to 11 min.", "r²SCAN relaxation in a fixed cell, 3 runs (spin-polarised, cell with vacuum): from 1.9 min (22 atoms, 54 k-points, 6 steps) to 15 min (55 atoms, 20 k-points, 12 steps) on 16 vCPUs (AMD EPYC), summing to 20 min.", "r²SCAN single point, 8 runs (spin-polarised): from 90 s (22 atoms, 117 k-points, cell with vacuum) to 18 min (55 atoms, 42 k-points, cell with vacuum) on 16 vCPUs, summing to 58 min.", "r²SCAN relaxation in a fixed cell (55 atoms, 18 k-points, spin-polarised, cell with vacuum, 12 steps): 2.1 h on 16 vCPUs (AMD EPYC).", "Together these used 57 vCPU-hours.", "These runs were for 4 cuts of its faces together."]}}